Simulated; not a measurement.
{"formula": "SrLa2Ni4Ga2", "space_group": "C2/m", "property": "plasma frequency and Fermi velocity", "method": {"name": "r²SCAN", "program": "The DFT code and BoltzTraP2 26.3.1", "known_error": "In our tests on 28 metals, its plasma frequencies missed the measured ones by 13% in the median and were mostly too high, most of all in the magnets Fe and FeSn, at 1.7 and 2.6 times the measured."}, "notes": ["BoltzTraP2 interpolated the bands from 907 irreducible k-points. The sums over the Fermi surface are at 300 K, without spin–orbit coupling. The plasma frequency is Drude's, unscreened. All electrons are taken to have one mean free path λ, which isn't calculated. Correlations that make electrons heavier are left out."], "structure": {"cell": {"a": 10.611, "b": 4.175, "c": 8.191, "beta": 100.01}, "sites": [["Sr", "2a", 0, 0, 0], ["La", "4i", 0.3821, 0, 0.6195], ["Ni", "4i", 0.0924, 0, 0.6349], ["Ni", "4i", 0.2551, 0, 0.9106], ["Ga", "4i", 0.3176, 0, 0.2123]], "relaxed_in": "r²SCAN", "starting_structure": "a calculated one from the Open Quantum Materials Database"}, "values": {"plasma_frequency_eV": 3.1, "rms_fermi_velocity_1e5_m_per_s": 3.52, "resistivity_times_mean_free_path_1e-16_ohm_m2": 19.4, "lowest_plasma_frequency_eV": 2.42, "highest_plasma_frequency_eV": 3.9, "resistivity_times_mean_free_path_along_best_axis_1e-16_ohm_m2": 13.2, "resistivity_times_mean_free_path_along_worst_axis_1e-16_ohm_m2": 28.4}, "ground_state": {"method": "r²SCAN", "program": "dft", "energy_above_hull_meV_per_atom": 32, "magnetic_order": "none"}, "notes_on_the_results": {"notes": ["The plasma frequency is 3.90 eV along b, 2.78 at 22° from [101] and 2.42 at 7° from [10−1], with a root mean square of 3.10. On their own k-mesh, these sums have 0.59 states per eV and atom at the Fermi level.", "The resistivity times λ is 13.2 × 10⁻¹⁶ Ω m² along b, 22.8 at 15° from [101] and 28.4 along [10−1], with a harmonic mean of 19.4."]}, "run_times": {"this_property": ["r²SCAN single point with band energies, 5 runs (9 atoms, 240 k-points): from 9 s (bands at 128 k-points) to 32 s (bands at 907 k-points) on 16 vCPUs (AMD EPYC), summing to 1.8 min.", "BoltzTraP2, band interpolation and Boltzmann transport, 3 runs (9 atoms, 6 bands): from 4 s (128 irreducible k-points) to 7 s (907 irreducible k-points) on 4 vCPUs (AMD EPYC), summing to 16 s.", "Together these used 29 vCPU-minutes."]}}